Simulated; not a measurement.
{"formula": "PtHg", "space_group": "P4/mmm", "property": "relaxed structure and ground state", "method": {"name": "vdW-DF-cx", "program": "VASP 6.6.1", "in_general": "The crystal is relaxed with density functional theory in VASP, a plane-wave PAW code, using vdW-DF-cx, a nonlocal van der Waals functional, with spin. DFT starts from a learned potential's guess (PET-MAD or PET-OMat) where that lies near the starting structure, and from the starting structure too where the guess goes far. A few collinear magnetic orders are tried wherever a moment survives, and the relaxation keeps the starting symmetry unless such an order lowers it. All this is at 0 K, for perfectly ordered crystals, without zero-point energy, spin–orbit coupling or a Hubbard U. VASP gives the energies, forces and stresses, and our own optimiser moves the atoms and the cell, with the stress corrected for the finite cutoff."}, "values": {"volume_Å3_per_atom": 17.3, "density_g_per_cm3": 18.99, "formation_energy_eV_per_atom": -0.017, "band_gap_eV": 0.0, "magnetic_order": "none"}, "structure": {"cell": {"a": 2.985, "c": 3.883}, "sites": [["Pt", "1a", 0, 0, 0], ["Hg", "1d", 0.5, 0.5, 0.5]], "relaxed_in": "vdW-DF-cx", "starting_structure": "a measured one from the Crystallography Open Database", "before_relaxation": {"space_group": "P4/mmm", "cell": {"a": 2.971, "c": 3.825}, "sites": [["Pt", "1a", 0, 0, 0], ["Hg", "1d", 0.5, 0.5, 0.5]]}}, "measured": ["Measured at an unlisted temperature: a = 2.971 Å and c = 3.825 Å (Monatshefte für Chemie 84, 692, 1953; COD 1523215). The relaxed volume is 2.5% larger."], "notes_on_the_results": {"notes": ["Relaxed PtHg: space group P4/mmm, 2 atoms in the primitive cell, 17.30 Å³ per atom, 18.99 g/cm³", "Neighbours: Pt has 8 Hg at 2.87 Å and 4 Pt at 2.99 Å [cuboctahedron]. Hg has 8 Pt at 2.87 Å and 4 Hg at 2.99 Å [cuboctahedron].", "Formation energy: −0.017 eV per atom, from fcc Pt (space group Fm-3m) and β-Hg (space group I4/mmm; vdW-DF-cx puts this form 13 meV per atom lower than α-Hg).", "Magnetism: no moments. No lower state came from starting with parallel spins.", "Band gap (vdW-DF-cx): none, so it is a metal. The density of states at the Fermi level, averaged over about 0.1 eV, is 0.26 per eV per atom."]}, "run_times": {"this_calculation": ["VASP, vdW-DF-cx single point, 3 runs (2 atoms, light settings): from 15 s (1,134 k-points) to 20 s (1,134 k-points, spin-polarised) on 16 vCPUs (AMD EPYC), summing to 53 s.", "The learned potential PET-OMat, finite-difference Hessian to precondition DFT's relaxation, 2 runs (2 atoms): 6 to 9 s each on 4 vCPUs (Intel Xeon).", "VASP, vdW-DF-cx relaxation, 2 runs (2 atoms, 4 steps): 78 s (1,372 k-points) and 3.0 min (3,042 k-points) on 16 vCPUs (Intel Xeon).", "VASP, vdW-DF-cx single point with band energies (2 atoms, 1,210 k-points, bands at 288 k-points): 22 s on 16 vCPUs (AMD EPYC).", "Together these used 91 vCPU-minutes."]}}